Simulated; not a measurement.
{"formula": "PdAuZn", "space_group": "Cm", "property": "Mössbauer parameters", "of": {"nucleus": "197Au"}, "method": {"name": "r²SCAN", "program": "dft", "known_error": "Those of linear gold(I) were 11 to 38% too small, and those of square-planar gold(III) up to 1.9 mm/s off, most of all where the measured one is near zero."}, "notes": ["Spin–orbit coupling is left out, which can move the gradients at and beside Au. In our tests it moved some heavy elements' by next to nothing, and Bi's in Bi₂Se₃ by over half."], "structure": {"cell": {"a": 8.578, "b": 3.954, "c": 5.572, "beta": 103.74}, "sites": [["Pd", "2a", 0, 0, 0], ["Pd", "2a", 0.3231, 0, 0.6893], ["Au", "2a", 0.3271, 0, 0.1859], ["Au", "2a", 0.6531, 0, 0.3757], ["Zn", "2a", 0.6659, 0, 0.8682], ["Zn", "2a", 0.9851, 0, 0.5243]], "relaxed_in": "r²SCAN", "starting_structure": "a calculated one from the Open Quantum Materials Database"}, "values": {"sites": {"Au1": {"isomer_shift_mm_per_s": null, "quadrupole_splitting_mm_per_s": 1.33, "Vzz_1e21_V_per_m2": 11.7, "asymmetry": 0.65, "Vzz_axis": "along b"}, "Au2": {"isomer_shift_mm_per_s": null, "quadrupole_splitting_mm_per_s": 1.38, "Vzz_1e21_V_per_m2": 13.0, "asymmetry": 0.11, "Vzz_axis": "at 51° to its shortest bond (to Zn)"}}}, "ground_state": {"method": "r²SCAN", "program": "dft", "energy_above_hull_meV_per_atom": 31, "magnetic_order": "none"}, "notes_on_the_results": {"notes": ["The parameters are for atoms at rest. Velocities are for the γ ray of 77.3 keV. The splitting has the sign of eQVzz, for the ground level's tabulated quadrupole moment Q of +547 mb (Stone, IAEA, INDC(NDS)-0833, 2021). A site's number counts its element's sites in the structure's order.", "At Au1 the isomer shift comes out as +1.26 mm/s.", "At Au2 the isomer shift comes out as +1.35 mm/s.", "By Löwdin's projections in the DFT code, Au1's d orbitals hold 9.77 electrons, and dxy + dx²−y² − (dxz + dyz)/2 − dz² is −0.02, with z along the axis of Vzz; Au2's d orbitals hold 9.76 electrons, and dxy + dx²−y² − (dxz + dyz)/2 − dz² is 0.00, with z along the axis of Vzz. These counts move charge from anions to cations, so they compare only between sites with like neighbours, and to about 0.03 electron. A positive imbalance makes Vzz more positive, but uneven p orbitals, which aren't counted, often outweigh it.", "The isomer shift is against a source in Pt, from the density at the nucleus by a straight line that is fitted to the measured shifts of 12 sites. It misses those by nearly a fifth of their range, so the shift isn't given as a value."]}, "run_times": {"this_property": ["r²SCAN single point with electric field gradients (6 atoms, 4,500 k-points): 81 s on 16 vCPUs (Intel Xeon).", "r²SCAN single point with electric field gradients on a coarser k-mesh as a check (6 atoms, 2,160 k-points): 1.7 min on 4 vCPUs (Intel Xeon).", "r²SCAN single point (6 atoms, 972 k-points): 74 s on 4 vCPUs (AMD EPYC).", "Together these used 33 vCPU-minutes."]}}